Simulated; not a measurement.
{"formula": "Sr2YUS6", "space_group": "P2_1/c", "property": "Bader charges", "method": {"name": "r²SCAN+rVV10, with Bader's analysis of the density", "program": "our DFT code", "known_error": "In our tests on over 100 crystals, our DFT code's and VASP's mean charges of an element differed by 0.01 e in the median, and by about 0.3 e at most, in perchlorates, where our DFT code's match a calculation with all the electrons."}, "notes": ["A Bader charge is not an oxidation state: in a salt it's usually smaller, and in an alloy it also counts how the atoms share the space.", "Our own script averages the atoms' charges, and gives any maximum of the density on a bond between two like atoms of a non-metal or metalloid to those atoms.", "The values leave out spin–orbit coupling.", "The remaining notes are on the crystal's structure and ground state.", "A partly filled 5f shell has several states in r²SCAN, and a calculation can end in one that is up to 0.1 eV per atom above the lowest, with another gap and another ranking of the magnetic orders.", "The ground state's moments on uranium are the spins alone, without the orbital moments that spin–orbit coupling brings. The real moments on uranium, and their order, may be quite different, or they may vanish.", "r²SCAN puts the filled 5f levels of uranium too high and the empty ones too low, so the real gap may be much wider than r²SCAN's.", "With spin–orbit coupling a gap in r²SCAN+rVV10 is usually too narrow, so it needn't be nearer the real one than the gap without.", "r²SCAN+rVV10 can choose the wrong magnetic order, or give one to a crystal that really has none."], "caution": "The crystal's structure or ground state is in some doubt; see the notes after the results.", "structure": {"cell": {"a": 6.884, "b": 7.395, "c": 12.166, "beta": 124.3}, "sites": [["Sr", "4e", 0.2218, 0.0821, 0.7493], ["Y", "2a", 0, 0, 0], ["U", "2d", 0.5, 0, 0.5], ["S", "4e", 0.1346, 0.1885, 0.442], ["S", "4e", 0.2577, 0.6988, 0.4394], ["S", "4e", 0.3704, 0.0357, 0.2547]], "relaxed_in": "r²SCAN+rVV10", "starting_structure": "a calculated one from the Alexandria database"}, "values": {"mean_charges_e": {"Sr": 1.57, "Y": 2.03, "U": 2.2, "S": -1.23}, "mean_basin_volumes_Å3": {"Sr": 19.2, "Y": 14.3, "U": 18.1, "S": 30.9}}, "ground_state": {"method": "r²SCAN+rVV10", "program": "our DFT code", "energy_above_hull_meV_per_atom": 0, "magnetic_order": "antiferromagnetic"}, "notes_on_the_results": {"notes": ["The remaining notes are on the crystal's structure and ground state.", "The ground state's band edges weren't searched for again with spin–orbit coupling, so its gap with that may be too wide."]}, "run_times": {"this_property": ["Our DFT code, r²SCAN+rVV10 single point with Bader charges (40 atoms, 45 k-points, spin-polarised): 89 s on 16 vCPUs (AMD EPYC)."]}}